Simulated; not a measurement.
{"formula": "ZrPdSn", "space_group": "F-43m", "property": "refractive index and optical absorption", "method": {"name": "r²SCAN by independent particles, moved to HSE06's gap, without excitons, local fields, phonons or spin–orbit coupling", "program": "dft", "known_error": "In our tests on 54 crystals with direct gaps over 1.2 eV, it missed the refractive index measured below the gap by 3% on average, while Abbe numbers were about a quarter too high, and absorption near the edge was often only half the measured."}, "notes": ["The onsets share the error of HSE06's gap. In our tests on nine compounds of Pd, Pt or Ir without moments, none an oxide, fluoride or chloride, HSE06 missed the measured gap by 0.3 eV on average, either way.", "The remaining notes are on the crystal's structure and ground state.", "In an intermetallic compound, boride, carbide or silicide of a transition metal, the gap in r²SCAN can be too wide as well as too narrow."], "caution": "Some of these results are doubtful; see the notes after them.", "values": {"refractive_index_at_long_wavelengths": 4.2, "electronic_permittivity": 17.7, "refractive_index_at_589_nm": 4.93, "abbe_number": null, "onset_of_direct_absorption_at_1_per_μm_eV": 1.45, "onset_above_band_gap_eV": 0.79, "onset_of_direct_absorption_at_10_per_μm_eV": 1.68, "direct_absorption_at_589_nm_per_μm": 45, "efficiency_of_an_ideal_solar_cell_0.5_μm_thick_by_direct_absorption_percent": 10.4}, "structure": {"cell": {"a": 6.357}, "sites": [["Zr", "4a", 0, 0, 0], ["Pd", "4c", 0.25, 0.25, 0.25], ["Sn", "4b", 0.5, 0.5, 0.5]], "relaxed_in": "r²SCAN", "starting_structure": "a calculated one from the Materials Project"}, "ground_state": {"method": "r²SCAN", "program": "dft", "energy_above_hull_meV_per_atom": 0, "magnetic_order": "none"}, "notes_on_the_results": {"notes": ["Every transition is moved up by 0.18 eV, which makes the least direct gap 1.45 eV, as in HSE06. The band gap in HSE06 is 0.66 eV, and without phonons nothing is absorbed between the two.", "The transition across r²SCAN's least direct gap, at X, is allowed: its Kane energy 2|p|²/m is 1.58 eV, as a mean over polarisations. That is summed over the 2 transitions within about 0.03 eV of the lowest.", "Up to 8 eV, the mean ε₂, smoothed, has peaks of 24 at 2.7 eV, 14 at 5.3 eV and 11 at 6.4 eV.", "Light of 589 nm lies above the direct gap, so the index there is the real part of a complex one, which we haven't tested and which can change fast with the wavelength. The index doesn't rise from 656 nm to 486, where it is 6.00 and 4.77, so it has no Abbe number.", "Sunlight (AM1.5G) offers 61.1 mA/cm² above the band gap of 0.66 eV, of which a film 500 nm thick on a mirror, with no reflection at its front, absorbs 30.4 by direct transitions. With only the radiative loss of a perfect absorber with that gap, a film's efficiency would be 10.4%. With so indirect a gap a real film also absorbs with a phonon's help, as silicon does, and could be far more efficient.", "Spin–orbit coupling, which is left out, narrows the least direct gap by 0.09 eV, and may move the onsets by as much.", "The remaining notes are on the crystal's structure and ground state.", "Learned potentials relaxed some other structures of this formula and put them higher, and DFT didn't calculate them, so one may still be lower."]}, "run_times": {"this_property": ["HSE06 single point (3 atoms, 6×6×6 k-mesh): 8 s on 16 vCPUs (AMD EPYC).", "r²SCAN single point with independent-particle optics, 2 runs (3 atoms, 8×8×8 k-mesh): 6 s (1 k-point for the optics, 16 empty bands) and 14 s (23 empty bands) on 4 vCPUs (AMD EPYC).", "Together these used 3.5 vCPU-minutes."]}}